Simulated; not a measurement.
{"formula": "V4Mn5Zn", "space_group": "P4/mmm", "property": "magnetocrystalline anisotropy and orbital moments", "method": {"name": "r²SCAN with spin–orbit coupling, in the projected form, by second variation, summed by tetrahedra", "program": "dft", "known_error": "On 20 ferromagnetic metals in our tests, given their measured structures and orders, it had the measured easy direction for 16 and the anisotropy constant within a factor of two for 10, but another order can reverse its sign. r²SCAN has no unique form for spins that can tilt. On 60 random magnets with small cells, in the DFT code but with smearing, older PAW data and coarser k-meshes, the spin–orbit part in its multicollinear form, which we trust less, differed from the projected form's by a median of 21%, and had the other sign for 6. In the projected form, second variation came within 10% of self-consistent runs for 56 of the 58 of those that had both."}, "notes": ["The anisotropy is for 0 K, and includes the dipolar energy. We haven't tested the orbital moments against measurements.", "The remaining notes are on the crystal's structure and ground state.", "r²SCAN can give a metal moments that are too large, or that the real one lacks, and can choose the wrong order.", "r²SCAN's large moments on V or Mn made several metals' volumes over 5% too large in our tests."], "values": {"anisotropy_constant_MJ_per_m3": -0.18, "anisotropy_energy_meV_per_magnetic_atom": -0.017, "easy_plane_at_right_angles_to": "c", "direction_is_clear_of_the_k_point_error": true, "orbital_moments_μB": {"spins along c": {"V1": -0.025, "V2": -0.022, "Mn1": 0.01, "Mn2": 0.01, "Mn3": 0.01}, "spins along a": {"V1": -0.025, "V2": -0.022, "Mn1": 0.01, "Mn2": 0.009, "Mn3": 0.007}}}, "structure": {"cell": {"a": 3.053, "c": 14.643}, "sites": [["V", "2g", 0, 0, 0.1014], ["V", "2g", 0, 0, 0.3056], ["Mn", "1c", 0.5, 0.5, 0], ["Mn", "2h", 0.5, 0.5, 0.2008], ["Mn", "2h", 0.5, 0.5, 0.3977], ["Zn", "1b", 0, 0, 0.5]], "relaxed_in": "r²SCAN", "starting_structure": "a calculated one from the Alexandria database"}, "ground_state": {"method": "r²SCAN", "program": "dft", "energy_above_hull_meV_per_atom": 10, "magnetic_order": "antiferromagnetic"}, "notes_on_the_results": {"notes": ["In the calculated order, spins are opposed in all of the Mn3–V2 pairs at 2.55 Å and in all of the Mn2–V1 pairs at 2.60 Å. An element's sites are numbered as they come in the structure. The real crystal's pattern can be another.", "Spin–orbit coupling is added to the collinear state by second variation. In r²SCAN the spin moments within atomic spheres are V1 ±2.15, V2 ±2.02, Mn1 ±2.90, Mn2 ±2.95, Mn3 ±3.32 μB. The magnetic atoms are taken to be those of V1, V2, Mn1, Mn2 and Mn3.", "The spins lie in the plane at right angles to c. Along c they cost 0.0167 meV per magnetic atom more, so K = −0.177 MJ/m³, to within about 0.001 from the k-points and how they are summed.", "In meV per magnetic atom, the energy along a less that along c is made of −0.0100 from spin–orbit coupling in second variation with smearing, −0.0002 from removing the smearing and −0.0066 from the dipolar fields between the atoms (without a sample's shape). Half the change in each element's spin–orbit energy is V −0.0004, Mn −0.0057, Zn −0.0040. That splits what two elements cause together equally between them, and would add up to the first part if second order were exact.", "Orbital moments are means over a site's atoms, projected on orthogonalised (Löwdin) atomic orbitals, in second variation, and positive where parallel to the atom's spin.", "The dipolar part is summed over the spin density of the run without spin–orbit coupling. It leaves out each atom's field on itself, taking an atom to be all the points that lie nearest to it. With touching spheres as the atoms, it would be −0.0051 meV per magnetic atom, in place of −0.0066.", "In its projected form, r²SCAN sees the spin density only along the direction that is being tested, so a tilt of the spins away from that direction has no exchange field.", "The finest k-mesh has 1,296 points. The directions' energies are summed on it by tetrahedra, which have no smearing but converge more slowly with the k-mesh. The density, the spin and orbital moments and the elements' shares have a Gaussian smearing of 0.1 eV. The PAW data and the cutoff, of 528 eV, are the defaults of the DFT code."]}, "run_times": {"this_property": ["r²SCAN single point (20 atoms, 162 k-points, spin-polarised): 33 s on 8 vCPUs (Intel Xeon).", "NumPy and SciPy, dipolar sum over the spin density: 10 s on 8 vCPUs (Intel Xeon).", "r²SCAN single point with force-theorem magnetic anisotropy, continued from the converged state, 2 runs (20 atoms, 162 k-points, spin-polarised): 81 s and 4.8 min (1,296-point k-mesh for the non-self-consistent bands) on 8 vCPUs (Intel Xeon).", "Together these used 55 vCPU-minutes."]}}